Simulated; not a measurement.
{"material": "amorphous La₂O₃", "defect": "Ca in place of La", "method": "These results are calculated by density functional theory, in the hybrid HSE06 unless a key names another functional. The film is modelled by 6 periodic cells, with no surface, which were chosen from 9 for a low energy and a wide gap. First the learned potential PET-MAD-S 1.6 quenched them from the melt at about 400 K/ps, with springs to keep hot anions from pairing. r²SCAN then aged each by keeping whichever of over 100 local disturbances lowered it, and r²SCAN+rVV10 relaxed it to zero stress. Plain r²SCAN then relaxed its atoms once more. Each site is a random La atom of a cell. The film only relaxes about the defect, and isn't melted or annealed with it, so an impurity that was there during growth may be bonded otherwise. Our plane-wave PAW DFT code relaxed each charge at fixed volume and spin, first in r²SCAN (500 eV) from distorted starts and from the neighbouring charges' structures, and then in HSE06 (450 eV) from the best of those, at Γ. Spin–orbit coupling and zero-point motion are left out. Charged cells have Kumagai and Oba's correction, and vertical levels that of Gake et al., both in our own code, with the film's dielectric constants from perturbation theory in r²SCAN, at Γ in one to three of its cells.", "known_error": "In our tests, mostly on vacancies, H and main-group guests in oxides and nitrides, a site's thermodynamic level in HSE06 moved by 0.05 eV in VASP at the same structures (root mean square), by 0.2 in a cell four times as large, and by 0.2 with 60% more starts, which moved a mean of six sites by 0.1. Most hardly moved, and a few by 1 eV or more. Those starts moved HSE06's vertical levels by 0.4 eV, and formation energies in both HSE06 and r²SCAN by 0.2, apart from two sites in Si₃N₄. Where we compared them, HSE06's gaps of such cells lay from about 1.5 eV under measured ones (SiO₂ and AlN) to about 1 over (Nb₂O₅), so whether a level near an edge is in a real film's gap isn't settled.", "check_against_measurements": "In HSE06, eleven vertical levels in amorphous oxides were 0.9 eV from measured absorption, photoemission and detrapping energies (root mean square), which misses our bar of 0.6, though an absorption also has the attraction that these leave out. The error in a change was 1.2 eV, against 2.1 for predicting none. HSE06's thermodynamic levels in two silicate glasses failed against redox potentials in melts: under 80% of pairs were in order, and changes were worse than predicting none. A melt compensates each charge and these cells don't, and the errors follow the defect's charge, by about 1 eV for each unit.", "definitions": "A level is the Fermi level at which two relaxed charges are equal in energy, whatever barrier lies between them. A vertical level keeps the atoms of its first charge, and has no attraction between electron and hole. Each method's edges are its own highest filled and lowest empty levels of the same cell with nothing added. They can be tail states, and they and the film's own traps can lie on the miscoordinated atoms that a fast quench leaves. U is the level at which a charge gains an electron less that at which it loses one. It is given only at sites where every carrier is on or beside the defect, and the spin on the Ca changes in both steps with no bond between anions made or broken, so its mean needn't be the difference of the mean levels. A carrier counts as spread if under about half of it lies in a sphere of 15 atoms' volume. So small a cell can't hold a shallow, hydrogen-like state. A state with no unpaired electron is spin-restricted. Each method has its own state of each charge, which is the lowest that it found, except that one with a spread carrier has to be 0.7 eV lower to count, and one with a carrier trapped elsewhere 0.5 eV. Charges that weren't tried can be lower, as the film itself can trap further carriers. A bond is any contact within 0.45 Å of the covalent radii's sum that no third atom bridges at over 80°. Formation energies have the Fermi level at the method's own valence edge, and exchange atoms with fcc Ca and double hcp La. They leave out what the glass itself gained, where undoing the defect shows a gain. If the Ca held all the change, its formal valence would be the charge plus 3.", "charges_tried": ["0", "−1"], "sites": 6, "levels": [{"charges": "0/−1", "above_valence_edge_in_hse06_ev": {"mean": 0.73, "standard_deviation": 0.08, "sites": 6}, "below_conduction_edge_in_hse06_ev": {"mean": 4.03, "standard_deviation": 0.11, "sites": 6}, "above_valence_edge_by_site_in_hse06_ev": [0.76, 0.69, 0.79, 0.85, 0.65, 0.65], "above_valence_edge_where_all_carriers_are_on_or_beside_the_defect_in_hse06_ev": {"mean": 0.72, "standard_deviation": 0.09, "sites": 5}, "above_valence_edge_in_r2scan_ev": {"mean": 0.14, "standard_deviation": 0.08, "sites": 6}, "notes_on_hse06": ["At 5 of the 6 sites the spin changes on the atoms beside the Ca, and hardly on the Ca itself.", "At 1 of the 6 sites a carrier lies mainly on the film's atoms beyond the defect's first neighbours at charge 0, in a trap that the film has anyway or that the defect made."]}], "vertical_levels": [{"from_charge": "0", "to_charge": "−1", "above_valence_edge_in_hse06_ev": {"mean": 2.35, "standard_deviation": 0.16, "sites": 5}, "below_conduction_edge_in_hse06_ev": {"mean": 2.43, "standard_deviation": 0.2, "sites": 5}, "above_valence_edge_by_site_in_hse06_ev": [2.22, 2.28, null, 2.58, 2.44, 2.21], "notes_on_hse06": ["At 1 of the 6 sites there is no value, as a carrier lay away from the defect, the orbital nearest the gap wasn't the defect's, the changed state wasn't found on it, or a calculation failed. The mean leaves such sites out."]}, {"from_charge": "−1", "to_charge": "0", "above_valence_edge_in_hse06_ev": {"mean": -0.06, "sites": 1}, "below_conduction_edge_in_hse06_ev": {"mean": 4.88, "sites": 1}, "above_valence_edge_by_site_in_hse06_ev": [null, null, null, -0.06, null, null], "notes_on_hse06": ["At 5 of the 6 sites there is no value, as a carrier lay away from the defect, the orbital nearest the gap wasn't the defect's, the changed state wasn't found on it, or a calculation failed. The mean leaves such sites out.", "At 1 of the 6 sites it lies within the valence band."]}], "states_in_hse06": [{"charge": "0", "sites_by_where_its_carriers_lie": {"on or beside the defect": 5, "some trapped elsewhere in the film": 1}, "sites_where_it_is_the_lowest_of_the_charges_tried_somewhere_in_the_gap": 6, "sites_by_unpaired_electrons": {"1": 6}, "sites_by_element_with_most_spin": {"O": 6}, "the_guests_spin_and_bonds_are_of": "the 5 of these sites with no carrier elsewhere", "spin_on_the_added_Ca_where_the_state_has_unpaired_electrons": {"mean": -0.01, "standard_deviation": 0.0, "sites": 5}, "bonds_of_the_added_Ca": {"O": {"mean_number": 5.0, "mean_length_angstrom": 2.35}}, "formation_energy_in_r2scan_ev": {"mean": 3.33, "standard_deviation": 0.24, "sites": 6}}, {"charge": "−1", "sites_where_it_is_the_lowest_of_the_charges_tried_somewhere_in_the_gap": 6, "sites_by_unpaired_electrons": {"0": 6}, "bonds_of_the_added_Ca": {"O": {"mean_number": 5.5, "mean_length_angstrom": 2.41}}, "formation_energy_in_r2scan_ev": {"mean": 3.47, "standard_deviation": 0.26, "sites": 6}}], "film": {"cells": 6, "atoms_in_a_cell": {"La": 42, "O": 63}, "atoms_of_all_its_cells_by_number_of_bonds_in_r2scan": {"La": {"5": 21, "6": 139, "7": 86, "8": 6}, "O": {"3": 15, "4": 277, "5": 82, "6": 4}}, "density_in_r2scan_rvv10_g_per_cm3": 6.2, "static_dielectric_constant_in_r2scan": 27.33, "electronic_dielectric_constant_in_r2scan": 4.31, "gap_in_hse06_ev": 4.76, "gap_in_r2scan_ev": 3.74, "cells_found_to_trap_one_hole_stably_with_nothing_added_in_hse06": "6 of 6", "level_of_that_hole_above_valence_edge_in_hse06_ev": {"mean": 0.87, "standard_deviation": 0.08, "sites": 6}, "cells_found_to_trap_one_electron_stably_with_nothing_added_in_hse06": "6 of 6", "level_of_that_electron_above_valence_edge_in_hse06_ev": {"mean": 4.09, "standard_deviation": 0.18, "sites": 6}}, "run_times": ["a batch of r²SCAN relaxations in our DFT code, 57 runs (105 atoms): 15 to 933 s each on 16 vCPUs (AMD EPYC).", "a batch of HSE06 relaxations in our DFT code, 30 runs (105 atoms): 46 to 1,406 s each on 16 vCPUs (AMD EPYC).", "a batch of HSE06 single points in our DFT code, 5 runs (105 atoms): 42 to 218 s each on 16 vCPUs (AMD EPYC)."]}